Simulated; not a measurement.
{"formula": "FeTi3S6", "space_group": "P-31c", "property": "Raman spectrum", "method": {"name": "harmonic modes at Γ, from force constants by displacements in r²SCAN", "program": "The DFT code, with our own scripts for the modes and their symmetries", "known_error": "In our tests on 8 metals, half of 23 measured Raman lines were met within 2.1%, but three were 13 to 15% off."}, "notes": ["Only a few kinds of bond are examined in naming a mode's motion, so it may also stretch others.", "The lines' areas aren't calculated.", "The magnetic order has less symmetry than the atoms, and the modes are averaged over its domains, so any splitting that it causes is left out.", "Scattering by magnons is left out.", "The k-points can move a metal's low modes far: in our tests a denser mesh raised one by half in one metal, and made a large imaginary one real in another.", "The remaining notes are on the crystal's structure and ground state.", "A real form can lie above another if it is made at high pressure or temperature. DFT can also misrank two forms, as r²SCAN puts rutile above anatase, and hcp Co above bcc.", "r²SCAN can give a metal moments that are too large, or that the real one lacks, and can choose the wrong order."], "caution": "Some of these results are doubtful; see the notes after them.", "structure": {"cell": {"a": 6.029, "c": 11.458}, "sites": [["Fe", "2b", 0, 0, 0], ["Ti", "2c", "1/3", "2/3", 0.25], ["Ti", "4f", "1/3", "2/3", 0.4986], ["S", "12i", 0.0051, 0.3383, 0.1235]], "relaxed_in": "r²SCAN", "starting_structure": "a calculated one from the Materials Project"}, "values": {"lines_allowed_by_symmetry": 13, "strongest_line_cm-1": null, "strongest_line_percent_of_area": null, "strongest_line_efficiency_1e-9_per_cm_per_sr": null, "total_efficiency_1e-9_per_cm_per_sr": null, "lines": [{"frequency_cm-1": 121, "symmetry": "Eg", "kinetic_energy_and_motion": "Ti 73%, S 27%"}, {"frequency_cm-1": 140, "symmetry": "Eg", "kinetic_energy_and_motion": "Ti 74%, S 26%"}, {"frequency_cm-1": 161, "symmetry": "A1g", "kinetic_energy_and_motion": "Ti 87%"}, {"frequency_cm-1": 163, "symmetry": "Eg", "kinetic_energy_and_motion": "Ti 63%, S 37%"}, {"frequency_cm-1": 205, "symmetry": "Eg", "kinetic_energy_and_motion": "S 84%, Ti 16%"}, {"frequency_cm-1": 219, "symmetry": "Eg", "kinetic_energy_and_motion": "S 98%"}, {"frequency_cm-1": 249, "symmetry": "A1g", "kinetic_energy_and_motion": "S 90%"}, {"frequency_cm-1": 283, "symmetry": "Eg", "kinetic_energy_and_motion": "S 81%, Ti 19%; stretches Ti–S"}, {"frequency_cm-1": 289, "symmetry": "Eg", "kinetic_energy_and_motion": "S 90%; stretches Ti–S"}, {"frequency_cm-1": 306, "symmetry": "A1g", "kinetic_energy_and_motion": "S 99%"}, {"frequency_cm-1": 314, "symmetry": "Eg", "kinetic_energy_and_motion": "S 85%; stretches Ti–S"}, {"frequency_cm-1": 332, "symmetry": "Eg", "kinetic_energy_and_motion": "S 73%, Ti 27%; stretches Ti–S"}, {"frequency_cm-1": 351, "symmetry": "A1g", "kinetic_energy_and_motion": "S 98%; stretches Ti–S"}], "optical_modes_by_where_symmetry_allows_them": {"Raman": "4A1g + 9Eg", "infrared": "5A2u + 10Eu", "neither Raman nor infrared": "5A1u + 5A2g"}}, "ground_state": {"method": "r²SCAN", "program": "dft", "energy_above_hull_meV_per_atom": 52, "magnetic_order": "antiferromagnetic"}, "notes_on_the_results": {"notes": ["In r²SCAN the crystal has no gap, so any laser would be in resonance.", "A separate calculation of its harmonic spectrum, by frozen waves, found no imaginary mode at its own wavevectors.", "The remaining notes are on the crystal's structure and ground state.", "The crystal lies 52 meV per atom above another structure of this formula, one from the Materials Project in space group R-3.", "A distortion to a lower symmetry strains the crystal by up to 0.7% and shifts atoms by up to 0.07 Å, which is averaged out in the structure that is given.", "The ground state's bands, in r²SCAN, touch or overlap only slightly, and that functional can close a real gap."]}, "run_times": {"this_property": ["r²SCAN finite-difference Γ-point phonons with their ground state (20 atoms, 256 k-points, spin-polarised): 2.4 h on 16 vCPUs (AMD EPYC)."]}}